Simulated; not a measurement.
{"formula": "HfZrNiSi2", "space_group": "C2/m", "property": "orbital make-up of the electronic states", "method": {"name": "r²SCAN, with Löwdin's projections of the states", "program": "our DFT code", "known_error": "In our tests on 61 crystals, our DFT code and VASP agreed within 0.05 eV on a centre and 1 point on a share nine times in ten, but another choice of orbitals often changes a share by 10 to 60% of itself, and typically moves a centre by 0.1 eV, or by 0.3 for an early metal's d and 0.7 for a metal's p."}, "notes": ["Our DFT code projects the states on free atoms' orbitals, made orthogonal by Löwdin's method, and our own script averages over energy, so counts and shares are approximate.", "A shell's centre is the mean energy of the middle 80% of its filled states, over all its element's atoms, and its marks are the means around their 10% and 90% points. Its count includes its share of the bonds, so a formally empty shell has one too.", "Energies are from the Fermi level, and states are counted down to −12 eV, or −17 for Hf 5d, Zr 4d and Si 3p. A shell may have gaps between its marks, so its centre is a mean and needn't be a level. Weight in a distant band can pull a mark far out, and the centre too.", "Densities of states are of both spins, and are converged to about 5%, except beside narrow peaks and in dips. Those at the Fermi level are averaged over about 0.1 eV, so beside a steep edge they take in its tail.", "The rest of the states lies in shells that aren't named, such as most elements' outer s, or in no orbital, as between the atoms. Most metals' empty p shells aren't projected on, so their neighbours' counts and shares take in part of that weight.", "These states are calculated without spin–orbit coupling, which would split Hf 5d."], "structure": {"cell": {"a": 9.725, "b": 3.874, "c": 9.448, "beta": 117.99}, "sites": [["Hf", "4i", 0.1891, 0, 0.1028], ["Zr", "4i", 0.0032, 0, 0.6769], ["Ni", "4i", 0.2816, 0, 0.6486], ["Si", "4i", 0.3529, 0, 0.4355], ["Si", "4i", 0.4807, 0, 0.1172]], "relaxed_in": "r²SCAN", "starting_structure": "a calculated one from the Open Quantum Materials Database"}, "values": {"filled_shells": {"Hf 5d": {"electrons_per_atom": 3.2, "centre_eV": -2.32, "lower_mark_eV": -6.6, "upper_mark_eV": -0.5}, "Zr 4d": {"electrons_per_atom": 3.2, "centre_eV": -2.68, "lower_mark_eV": -6.9, "upper_mark_eV": -0.5}, "Ni 3d": {"electrons_per_atom": 8.9, "centre_eV": -2.57, "lower_mark_eV": -4.0, "upper_mark_eV": -1.1}, "Si 3p": {"electrons_per_atom": 3.0, "centre_eV": -3.73, "lower_mark_eV": -6.7, "upper_mark_eV": -1.4}}, "states_at_the_fermi_level_per_eV_per_atom": 0.6, "mean_states_per_eV_per_atom_in_ranges_from_the_fermi_level": {"−1.5 to 0 eV": 0.61, "−0.3 to 0 eV": 0.41, "0 to 0.3 eV": 0.59, "0 to 1.5 eV": 0.41}, "shares_at_the_fermi_level_percent": {"Zr 4d": 36, "Hf 5d": 29, "Ni 3d": 17, "Si 3p": 11, "the rest": 7}, "states_at_the_fermi_level_per_eV_per_atom_of_its_element": {"Hf 5d": 0.88, "Zr 4d": 1.07, "Ni 3d": 0.51, "Si 3p": 0.16}}, "ground_state": {"method": "r²SCAN", "program": "our DFT code", "energy_above_hull_meV_per_atom": 13, "magnetic_order": "none"}, "notes_on_the_results": {"notes": ["Within 1.5 eV of the Fermi level the density of states, per eV and atom and averaged over about 0.1 eV, is highest (0.93) at −0.85 eV. Within 1.5 eV of the Fermi level it is lowest (0.18) at +0.95 eV."]}, "run_times": {"this_property": ["Our DFT code, r²SCAN single point with density of states (10 atoms, 10×10×10 k-mesh, 19×19×19 k-mesh for the density of states): 2.0 min on 16 vCPUs (AMD EPYC)."]}}